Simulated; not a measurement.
{"formula": "Cs2Fe2O(PO4)2", "space_group": "P-1", "property": "band gap", "method": {"name": "HSE06, without phonons or spin–orbit coupling", "program": "dft", "known_error": "In our tests on 44 magnetic insulators of 3d metals, HSE06 missed the measured gap, mostly an edge of absorption, by 0.7 eV on average, and was usually too wide."}, "notes": ["Whether the gap is direct is judged in the zone of the magnetic cell, which is twice as large as the crystal's primitive cell and folds its bands.", "Excitations within a partly filled d shell can absorb light far below this gap.", "The remaining notes are on the crystal's structure and ground state.", "r²SCAN+U can choose the wrong magnetic order, or give one to a crystal that really has none."], "structure": {"cell": {"a": 5.036, "b": 7.26, "c": 8.08, "alpha": 95.79, "beta": 107.14, "gamma": 108.82}, "sites": [["Cs", "2i", 0.2125, 0.7966, 0.6504], ["Fe", "2i", 0.1693, 0.2461, 0.9696], ["P", "2i", 0.3807, 0.6528, 0.2354], ["O", "1a", 0, 0, 0], ["O", "2i", 0.074, 0.6746, 0.2121], ["O", "2i", 0.3146, 0.4249, 0.1931], ["O", "2i", 0.4006, 0.2456, 0.5821], ["O", "2i", 0.4864, 0.7438, 0.0879]], "relaxed_in": "r²SCAN+U (U = 2.5 eV on Fe)", "starting_structure": "a calculated one from the Open Quantum Materials Database"}, "values": {"band_gap_eV": 4.34, "gap_type": "indirect, but nearly direct", "least_direct_gap_eV": 4.35, "sizes_of_the_largest_moments_within_atomic_spheres_μB": {"Fe": 3.74}}, "ground_state": {"method": "r²SCAN+U", "program": "dft", "energy_above_hull_meV_per_atom": 15, "band_gap_eV": 3.18, "magnetic_order": "antiferromagnetic"}, "run_times": {"this_property": ["HSE06 single point with band energies (30 atoms, 12 k-points, bands at 8 k-points, spin-polarised): 2.5 min on 16 vCPUs (Intel Xeon)."]}}